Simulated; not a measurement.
{"what": "The passage of one Ir atom through monolayer h-BN with no defect.", "series": ["Metals through monolayer h-BN with no defect (the metal changes)", "Ir through monolayer h-BN with no defect, under biaxial tension (the strain changes)", "Ir through openings in monolayer h-BN (the opening changes)", "Ir through sheets with no defect (the sheet changes)"], "method": "Plane-wave PAW DFT in our DFT code, with a smooth cutoff about 570 eV, Gaussian smearing of 0.01 eV, a dipole correction and a search for lower electronic states at each minimum and top. Structures, and every value that names no other method, are from r²SCAN+rVV10 on Γ alone, at its own lattice constant. The values of HSE06+rVV10, rev-vdW-DF2, RPBE are single points at those structures, and not their own minima or saddles. HSE06's rVV10 has our DFT code's own fitted damping. RPBE has no dispersion. The periodic cell is neutral, with one guest, and the sheet free-standing, with no substrate, metal film or field. Energies are static, with no zero-point or thermal terms, and with collinear spin and no spin–orbit coupling.", "search": "The learned potential PET-MAD-S 1.6 proposed the structures: it dropped the atom on up to ten spots of each face (or of one, where they're alike) and put it at 16 random places in the sheet, all within 2.3 Å of the cell's middle, and relaxed 3 ways through, of which 2 had their minima relaxed in DFT. The minima and tops given here were then relaxed in r²SCAN+rVV10, with every atom free and the cell fixed, the tops by a climbing elastic band. The atom was also dropped on any of the usual sites that those lacked in r²SCAN+rVV10 itself. The path is the lowest over all those hops, which may be joined through copies by symmetry. Hops that looked far lower than the highest weren't climbed. No path was tried on which the atom stays behind in place of one of the sheet's, so a lower route may exist.", "lab_check": "The barriers are unchecked, as we found no measured one for a metal's passage through a known opening. Against related measurements, mostly on supported sheets or bulk crystals, r²SCAN+rVV10 missed two of our marks. Taking a top under the free atom's energy plus 0.3 eV as passable, it gave 4 of 5 reported outcomes (3 of them inferred with DFT's help), but not the only one that was blocked, Au at bilayer silica. For K on graphene it gave a binding 46% (0.46 eV) stronger, and a height just over 7% lower, than those on graphite, against marks of 25% and 7%. It met our marks on 6 bond lengths in graphene's holes (1.2% off on average; 4 are EXAFS fits of N-doped carbon powders) and on adatoms' sites and magnetism (5 of 6 right, but not Co's site).", "known_errors": "The search can miss a lower path or minimum. A second one, with other random starts and twice the effort, moved 5 of 58 random cases' barriers by over 0.1 eV: one down by 0.4 eV (53%), and four up by 8 to 14%. Another learned potential led DFT to a barrier over 0.1 eV lower in 2 of 27 (by 4 to 5%), and to such a deeper minimum in 1 of 28 (by 7% of its binding). Cells about twice as large moved 10 barriers by 0.05 eV on average (1.5% of their mean, but 45% of the smallest), and their binding energies by up to 7%, though the cases that depend most on the k-mesh weren't among them. In 4 cases VASP, on the same structures, differed by up to 0.02 eV in the barrier (at most 8%) and up to 0.13 eV in the binding energy (29% of that one).", "definitions": "A minimum counts if the guest has pulled none of the sheet's atoms from its place, or else only where no other was found. A landing is the lowest such one that an atom dropped from that side relaxed into, which can lie within the sheet, or at which the proposed paths stopped at over 0.5 Å from the middle on that side, if the way from there has the same top. A barrier is the path's top over that landing, so it leaves out the energy to get away again afterwards. The binding energy is the free atom's and the empty sheet's, less that of the deepest minimum that counts, which needn't lie on the path. A height is over the sheet's middle plane, as that lies about the atom. The solid metal is fcc Ir.", "empty_sheet": {"cell": "B36N36", "unstrained_lattice_constant_A": 2.499, "faces_are_alike": true, "widest_straight_channel_radius_to_the_nuclei_A": 1.44, "buckling_A": 0.01, "cell_moment_muB": {"r²SCAN+rVV10": 0.0, "HSE06+rVV10": 0.0, "rev-vdW-DF2": 0.0, "RPBE": 0.0}, "highest_filled_and_lowest_empty_level_from_the_upper_vacuum_eV": {"r²SCAN+rVV10": [-6.04, -0.83], "HSE06+rVV10": [-6.58, -1.03]}}, "free_atom_moment_muB": {"r²SCAN+rVV10": 3.0, "HSE06+rVV10": 3.0, "rev-vdW-DF2": 3.0, "RPBE": 3.0}, "outcome": "In r²SCAN+rVV10 the cell's moment is 3 μB at the upper landing and 1 at the top, so the barrier assumes that the spin changes freely on the way.", "energies": {"barrier_from_above_eV": {"r²SCAN+rVV10": 5.9, "HSE06+rVV10": 6.25, "rev-vdW-DF2": 5.2, "RPBE": 5.0}, "binding_energy_eV": {"r²SCAN+rVV10": 1.06, "HSE06+rVV10": 0.9, "rev-vdW-DF2": 0.99, "RPBE": 0.23}, "top_over_the_free_atom_eV": {"r²SCAN+rVV10": 4.83, "HSE06+rVV10": 5.35, "rev-vdW-DF2": 4.2, "RPBE": 4.77}, "deepest_minimum_over_the_solid_metal_eV": {"r²SCAN+rVV10": 6.52}, "top_over_the_solid_metal_eV": {"r²SCAN+rVV10": 12.41}}, "agreement": {"barrier_from_above": "The 4 functionals span 1.25 eV (21% of r²SCAN+rVV10's value), and agree on the sign.", "binding_energy": "The 4 functionals span 0.83 eV (78% of r²SCAN+rVV10's value), and agree on the sign.", "top_over_the_free_atom": "The 4 functionals span 1.15 eV (24% of r²SCAN+rVV10's value), and agree on the sign."}, "rates": {"about": "log₁₀ of the passages a second of an atom at the upper landing, by Arrhenius's law with an assumed, and not calculated, attempt frequency of 10¹³ per second. It leaves out getting away on the far side, and the atom's leaving by easier ways.", "at_100_C": {"r²SCAN+rVV10": -66.7, "HSE06+rVV10": -71.4, "rev-vdW-DF2": -57.2, "RPBE": -54.5, "spread_in_decades": 16.9}, "at_400_C": {"r²SCAN+rVV10": -31.2, "HSE06+rVV10": -33.8, "rev-vdW-DF2": -25.9, "RPBE": -24.4, "spread_in_decades": 9.4}}, "landing_from_above": {"height_A": 1.94, "nearest_neighbours_A": {"B": [2.41, 2.41, 2.42], "N": [2.46, 2.46, 2.46]}, "guest_hirshfeld_moment_muB": 2.6, "guest_bader_charge_e": -0.05, "largest_move_of_a_sheet_atom_A": 0.08, "cell_moment_muB": {"r²SCAN+rVV10": 3.0, "HSE06+rVV10": 3.0, "rev-vdW-DF2": 3.0, "RPBE": 3.0}, "highest_filled_and_lowest_empty_level_from_the_upper_vacuum_eV": {"r²SCAN+rVV10": [-5.01, -3.19], "HSE06+rVV10": [-5.04, -2.67]}}, "top_of_the_path": {"height_A": -0.05, "nearest_neighbours_A": {"B": [1.88, 1.94, 2.25], "N": [1.99, 2.05, 2.09]}, "guest_hirshfeld_moment_muB": 0.47, "guest_bader_charge_e": 0.14, "sheet_bonds_opened": ["B–N from 1.44 to 3.06 Å", "B–N from 1.44 to 2.90 Å"], "largest_move_of_a_sheet_atom_A": 1.43, "cell_moment_muB": {"r²SCAN+rVV10": 1.0, "HSE06+rVV10": 1.0, "rev-vdW-DF2": 1.0, "RPBE": 1.0}, "highest_filled_and_lowest_empty_level_from_the_upper_vacuum_eV": {"r²SCAN+rVV10": [-5.05, -4.47], "HSE06+rVV10": [-5.67, -4.15]}, "energy_of_bending_the_sheet_alone_eV": 13.68}, "path": {"about": "From above to below, in r²SCAN+rVV10. Energies count from the landing from above, and the images' include the smearing's entropy.", "steps": [{"minimum_eV": 0.0, "height_A": 1.94, "nearest_neighbours_A": {"B": [2.41, 2.41, 2.42], "N": [2.46, 2.46, 2.46]}}, {"hop": "not climbed, as it looked far lower than the highest"}, {"minimum_eV": 0.04, "height_A": 2.04, "nearest_neighbours_A": {"N": [2.03]}}, {"hop": "climbed", "top_eV": 5.9, "images_height_A": [2.04, 1.96, 2.03, 1.94, 1.49, 0.52, -0.05, -0.57], "images_eV": [0.04, 0.28, 0.07, 0.72, 4.42, 5.65, 5.9, 5.65], "images_cell_moment_muB": [1.0, 1.0, 1.0, 1.0, 1.0, 1.0, 1.0, 1.0], "its_dips_relaxed": [{"minimum_eV": 0.04, "height_A": 2.04, "nearest_neighbours_A": {"N": [2.03], "B": [2.43]}}]}, {"minimum_eV": 5.65, "height_A": -0.57, "nearest_neighbours_A": {"B": [1.92, 1.94, 2.3], "N": [2.02, 2.07, 2.15]}}, {"hop": "climbed", "top_eV": 5.69, "images_height_A": [-0.57, -0.9, -1.65, -2.06, -2.05, -1.96, -2.04], "images_eV": [5.65, 5.69, 4.32, 0.81, 0.11, 0.29, 0.04], "images_cell_moment_muB": [1.0, 1.0, 1.0, 1.0, 1.0, 1.0, 1.0], "its_dips_relaxed": [{"minimum_eV": 0.04, "height_A": -2.04, "nearest_neighbours_A": {"N": [2.03], "B": [2.44]}}]}, {"minimum_eV": 0.04, "height_A": -2.04, "nearest_neighbours_A": {"N": [2.03]}}, {"hop": "not climbed, as it looked far lower than the highest"}, {"minimum_eV": 0.0, "height_A": -1.94, "nearest_neighbours_A": {"B": [2.41, 2.41, 2.42], "N": [2.46, 2.46, 2.46]}}]}, "structures": {"about": "Cartesian positions in Å, from r²SCAN+rVV10, of the guest and of 24 of the sheet's atoms about its way.", "cell": [[14.996, 0.0, 0.0], [-7.498, 12.987, 0.0], [0.0, 0.0, 14.0]], "empty": ["B 0.00 1.44 0.00", "N 1.25 0.72 0.00", "B -1.25 3.61 0.00", "N 0.00 2.89 0.00", "B 2.50 -2.89 0.00", "B 1.25 -0.72 0.00", "N 2.50 -1.44 0.00", "B 2.50 1.44 0.00", "N 3.75 0.72 0.00", "B 1.25 3.61 0.00", "N 2.50 2.89 0.00", "B 3.75 -0.72 0.00", "N -3.75 0.72 0.00", "B -2.50 -2.89 0.00", "N -1.25 -3.61 0.00", "B -3.75 -0.72 0.00", "N -2.50 -1.44 0.00", "B -2.50 1.44 0.00", "N -1.25 0.72 0.00", "N -2.50 2.89 0.00", "B 0.00 -2.89 0.00", "N 1.25 -3.61 0.00", "B -1.25 -0.72 0.00", "N 0.00 -1.44 0.00"], "landing_from_above": ["Ir 0.00 0.00 1.91", "B 0.00 1.46 -0.01", "N 1.26 0.73 -0.07", "B -1.25 3.61 -0.01", "N 0.00 2.90 -0.02", "B 2.50 -2.89 -0.01", "B 1.27 -0.73 -0.01", "N 2.51 -1.45 -0.02", "B 2.51 1.45 -0.01", "N 3.75 0.72 0.00", "B 1.25 3.61 -0.01", "N 2.50 2.89 0.00", "B 3.75 -0.72 0.00", "N -3.75 0.72 0.00", "B -2.50 -2.89 -0.01", "N -1.25 -3.61 0.00", "B -3.75 -0.72 -0.01", "N -2.51 -1.45 -0.02", "B -2.51 1.45 -0.02", "N -1.26 0.73 -0.07", "N -2.50 2.89 -0.01", "B 0.00 -2.90 -0.01", "N 1.25 -3.61 0.00", "B -1.27 -0.73 -0.01", "N 0.00 -1.45 -0.07"], "top_of_the_path": ["Ir 0.09 0.04 -0.12", "B 0.16 1.64 0.98", "N 1.37 0.83 1.27", "B -1.25 3.57 0.17", "N -0.01 3.00 0.78", "B 2.48 -2.87 0.17", "B 1.50 -0.69 0.87", "N 2.61 -1.52 0.78", "B 2.62 1.52 0.89", "N 3.82 0.73 0.73", "B 1.28 3.68 0.67", "N 2.55 2.95 0.74", "B 3.83 -0.73 0.66", "N -3.80 0.69 -0.59", "B -2.59 -2.95 -0.66", "N -1.30 -3.63 -0.58", "B -3.86 -0.76 -0.67", "N -2.71 -1.56 -1.01", "B -2.50 1.37 -0.74", "N -1.46 0.60 -1.39", "N -2.42 2.81 -0.27", "B -0.06 -2.86 -0.71", "N 1.23 -3.50 -0.26", "B -1.54 -0.84 -1.39", "N -0.24 -1.54 -1.29"]}, "run_times": ["relaxation with r²SCAN+rVV10 in our DFT code (2 atoms): 4 s on 8 vCPUs (AMD EPYC).", "starting structures, relaxed by the learned potential PET-MAD-S 1.6 (72 atoms): 69 s on 4 vCPUs (AMD EPYC).", "r²SCAN+rVV10 relaxations in our DFT code, with searches for lower electronic states, 11 runs (72 to 73 atoms): 25 to 355 s each on 16 vCPUs (AMD EPYC).", "a search for resting places and paths, by the learned potential PET-MAD-S 1.6 (73 atoms): 984 s on 8 vCPUs (Intel Xeon).", "r²SCAN+rVV10 climbing elastic band in our DFT code, with a search for lower electronic states at its top, 3 runs (73 atoms): 747 to 966 s each on 16 vCPUs (AMD EPYC).", "single points in our DFT code, with searches for lower electronic states, by r²SCAN+rVV10, rev-vdW-DF2, RPBE, 4 runs (1 to 73 atoms): 55 to 139 s each on 16 vCPUs (AMD EPYC).", "HSE06+rVV10 single point in our DFT code, started from r²SCAN+rVV10's, with searches for lower electronic states, 4 runs (1 to 73 atoms): 17 to 33 s each on one H200.", "single points in our DFT code, with searches for lower electronic states, by r²SCAN+rVV10 (72 atoms): 73 s on 16 vCPUs (AMD EPYC).", "r²SCAN+rVV10 relaxation of the solid metal in our DFT code (1 atoms): 9 s on 8 vCPUs (AMD EPYC)."]}